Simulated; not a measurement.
{"material": "amorphous Mg₀.₆Zr₀.₄O₁.₄ on monolayer MoS₂", "family": "amorphous insulators on monolayer channels", "design": {"channel": "MoS2", "host": "Mg", "guest": "Zr", "share": 0.4, "nitrogen": 0}, "what": "one periodic stack of amorphous Mg₀.₆Zr₀.₄O₁.₄ and monolayer MoS₂, with two interfaces", "formula": "Mg31Mo12Zr21H8O77S24", "method": "A stack is periodic, with one perfect trigonal prismatic sheet of 12 formula units between the two faces of a film of the insulator. The film was melted and quenched alone by the learned potential PET-MAD, with every mass set to 25 u, and four hydrogens on each face, which extra anions balance (two H₂O in an oxide). Restraints kept it within 21 Å, the anions apart, and each hydrogen on an anion near its face. That potential, with D3's dispersion, laid the sheet on the film and set the stack's height. Then r²SCAN+rVV10 relaxed its atoms for up to about eight steps at Γ, and r²SCAN at one other k-point lined up the sheet and the film's middle by the potentials at their atoms. The insulator's edges are medians over 6 cells of the glass alone, which PET-MAD quenched and r²SCAN relaxed. They are from PBE0 with 1/ε∞ of exact exchange, in one snapshot of PET-MAD's zero-point and 300 K vibrations. The sheet is cut from the 2H crystal, as r²SCAN+rVV10 relaxes that. Its edges are the free sheet's in HSE06, each moved as spin–orbit coupling moves r²SCAN's. The code is our DFT code, but for the crystal, the spin–orbit shifts and the glass's ε∞, which are VASP's.", "check_against_measurements": {"summary": "This method failed its check, against 20 barriers for holes by photoemission on MoS₂ and WS₂ of one or more layers. A change of insulator was 1.31 eV off (root mean square), where 0.5 was allowed and predicting no change gives 1.28. The values were 1.0 eV off, and the worst, one each of TiO₂ and ZnO, 2.5 eV. Three changes of channel on silica were 0.95 eV off, against 0.57. Six conduction edges by internal photoemission were from 0.4 eV too low to 1.4 eV too high. These figures are from before hydrogen was tethered to the anions in the melt. The channel's gap, which the barrier for electrons subtracts, is unchecked, as are the density, the permittivity and the bonds.", "properties": {}}, "caveats": ["The barriers rest on the dipoles of the film's faces, which the potential and the assumed amount of hydrogen set, and the standard errors leave that out. The potential feels no long-range field, and nothing keeps a film unpolarised. So a stack's barriers are for the film's middle, between faces whose own can differ by 2 eV. An insulator that is grown on a sheet may meet it quite differently, and its screening of the sheet's gap isn't included.", "A stack has a gap if r²SCAN gives it over 0.3 eV at its one k-point. The others are averaged in, and the mean is unsound if they are the majority.", "By our own rule, a cell is partly crystallised if its cations' strongest Bragg peak is over half a perfect crystal's. Glassy ones have 0.15 to 0.4 of it, and some lie between.", "The hybrid's gaps of these glasses can miss those of real films by about 2 eV either way. Silica's is 9.9 eV against a measured 8.9 (Afanas'ev and Stesmans, 2000).", "The quick quench leaves defects in some films, such as molecules of water, or silicon with under four anions."], "this_stack": {"electron_barrier_ev": 2.652, "hole_barrier_ev": 1.278, "r2scan_gap_at_one_k_point_ev": 1.971}, "mean_of_all_stacks": {"electron_barrier_ev": 2.899, "hole_barrier_ev": 1.03, "percent_with_a_gap": 100.0}, "partly_crystallised": false, "strongest_bragg_peak_of_the_cations": 0.258, "closest_pair_across_without_hydrogen": {"atoms": "S–O", "angstrom": 3.02}, "hydrogens_on_no_anion": 0, "quench_ps": 15.0, "structure_from_learned_potential": {"lattice_angstrom": [[11.0, 0.0, 0.0], [-5.5, 9.526, 0.0], [0.0, 0.0, 24.902]], "sites_fractional": [["Mo", 0.1494, 0.6587, 0.0682], ["S", 0.816, 0.3264, 0.0059], ["S", 0.8178, 0.3254, 0.1277], ["Mo", 0.3166, 0.9941, 0.0685], ["S", 0.9828, 0.6599, 0.0054], ["S", 0.9806, 0.6593, 0.1295], ["Mo", 0.1501, 0.1613, 0.067], ["S", 0.8154, 0.8263, 0.0046], ["S", 0.8146, 0.8275, 0.1294], ["Mo", 0.3165, 0.494, 0.0674], ["S", 0.9834, 0.1599, 0.0042], ["S", 0.9837, 0.1613, 0.1286], ["Mo", 0.484, 0.8269, 0.0683], ["S", 0.1512, 0.495, 0.0047], ["S", 0.1497, 0.4925, 0.1301], ["Mo", 0.4824, 0.3276, 0.0676], ["S", 0.1503, 0.9933, 0.0054], ["S", 0.1477, 0.9938, 0.1299], ["Mo", 0.6486, 0.6601, 0.0673], ["S", 0.3172, 0.328, 0.0048], ["S", 0.3159, 0.3282, 0.1298], ["Mo", 0.8157, 0.9935, 0.0668], ["S", 0.483, 0.6613, 0.0052], ["S", 0.4829, 0.6599, 0.1302], ["Mo", 0.6477, 0.1578, 0.0677], ["S", 0.3168, 0.8271, 0.0062], ["S", 0.3158, 0.8263, 0.1307], ["Mo", 0.8143, 0.4933, 0.0673], ["S", 0.4814, 0.1596, 0.0057], ["S", 0.4832, 0.1623, 0.1305], ["Mo", 0.981, 0.8267, 0.0675], ["S", 0.6484, 0.4933, 0.005], ["S", 0.6487, 0.4945, 0.1299], ["Mo", 0.9858, 0.3272, 0.0665], ["S", 0.6479, 0.9924, 0.0051], ["S", 0.6505, 0.9935, 0.1304], ["Zr", 0.9362, 0.636, 0.2572], ["Zr", 0.9262, 0.4647, 0.7383], ["Mg", 0.1062, 0.6049, 0.4705], ["Mg", 0.2567, 0.6804, 0.6949], ["O", 0.9413, 0.1125, 0.5925], ["O", 0.2624, 0.4925, 0.6769], ["O", 0.4465, 0.2501, 0.3331], ["Mg", 0.8269, 0.1074, 0.7516], ["O", 0.3803, 0.9644, 0.5293], ["Zr", 0.1043, 0.8393, 0.3722], ["O", 0.4486, 0.4769, 0.4651], ["Mg", 0.9119, 0.1975, 0.3115], ["Mg", 0.8126, 0.9533, 0.6604], ["O", 0.0684, 0.6529, 0.6365], ["Mg", 0.2629, 0.9972, 0.4758], ["O", 0.0298, 0.4019, 0.4713], ["Zr", 0.9633, 0.0408, 0.4043], ["O", 0.9856, 0.8665, 0.8169], ["Mg", 0.3709, 0.32, 0.5927], ["O", 0.8608, 0.0803, 0.4784], ["O", 0.9591, 0.8205, 0.2338], ["Zr", 0.1291, 0.4037, 0.3924], ["O", 0.5243, 0.3098, 0.5516], ["O", 0.5984, 0.5748, 0.7353], ["O", 0.8746, 0.2903, 0.7841], ["O", 0.1137, 0.902, 0.531], ["O", 0.4754, 0.3154, 0.6653], ["O", 0.9678, 0.3826, 0.3508], ["O", 0.9611, 0.9033, 0.3417], ["Mg", 0.9636, 0.4814, 0.5866], ["Zr", 0.5872, 0.9697, 0.2929], ["O", 0.2143, 0.6103, 0.4038], ["O", 0.7479, 0.395, 0.686], ["O", 0.4685, 0.7653, 0.7176], ["O", 0.0167, 0.1533, 0.7208], ["O", 0.9338, 0.7311, 0.7353], ["O", 0.5252, 0.8287, 0.4368], ["Mg", 0.4615, 0.8358, 0.5138], ["O", 0.8693, 0.8563, 0.5547], ["Zr", 0.9243, 0.7631, 0.4881], ["O", 0.3716, 0.7664, 0.3093], ["O", 0.1214, 0.6467, 0.2386], ["Zr", 0.0748, 0.0196, 0.5871], ["O", 0.2196, 0.9612, 0.6205], ["O", 0.076, 0.951, 0.4377], ["O", 0.8045, 0.819, 0.4327], ["Mg", 0.3775, 0.1158, 0.2732], ["O", 0.3462, 0.7548, 0.6193], ["Zr", 0.5736, 0.1439, 0.5432], ["O", 0.6466, 0.7425, 0.831], ["O", 0.8045, 0.0457, 0.3659], ["Mg", 0.9281, 0.7091, 0.6579], ["O", 0.0396, 0.6582, 0.3307], ["Zr", 0.5978, 0.3978, 0.7319], ["Mg", 0.4582, 0.638, 0.3059], ["O", 0.1939, 0.2106, 0.5379], ["O", 0.9668, 0.9112, 0.6575], ["O", 0.5469, 0.0279, 0.365], ["Zr", 0.059, 0.0078, 0.27], ["O", 0.2125, 0.0116, 0.7415], ["Mg", 0.7566, 0.229, 0.6492], ["O", 0.2658, 0.679, 0.5234], ["O", 0.281, 0.872, 0.8262], ["O", 0.2424, 0.1675, 0.2472], ["O", 0.2572, 0.4716, 0.3243], ["O", 0.6399, 0.7939, 0.635], ["O", 0.6185, 0.9933, 0.5691], ["O", 0.1193, 0.2394, 0.4414], ["Mg", 0.2791, 0.8313, 0.2543], ["Zr", 0.5257, 0.9187, 0.652], ["Mg", 0.2995, 0.2876, 0.4706], ["O", 0.532, 0.1186, 0.6336], ["O", 0.2091, 0.1886, 0.6416], ["Zr", 0.6862, 0.2378, 0.8175], ["O", 0.7906, 0.4336, 0.2372], ["Mg", 0.59, 0.4606, 0.3357], ["Mg", 0.656, 0.3895, 0.6138], ["O", 0.9535, 0.354, 0.677], ["Mg", 0.1091, 0.7899, 0.7825], ["O", 0.6657, 0.3908, 0.4037], ["O", 0.0868, 0.1851, 0.3396], ["O", 0.979, 0.6676, 0.4287], ["O", 0.6683, 0.2447, 0.8936], ["Mg", 0.7545, 0.7629, 0.3305], ["O", 0.3819, 0.9353, 0.7034], ["Zr", 0.3474, 0.0911, 0.6751], ["Mg", 0.7713, 0.7174, 0.7804], ["O", 0.474, 0.4777, 0.2725], ["Mg", 0.6009, 0.842, 0.7775], ["O", 0.7583, 0.5921, 0.6178], ["Mg", 0.8694, 0.5116, 0.3738], ["O", 0.0052, 0.6376, 0.5329], ["Mg", 0.6824, 0.0303, 0.4256], ["Mg", 0.482, 0.611, 0.6825], ["O", 0.449, 0.525, 0.5983], ["Zr", 0.0263, 0.2522, 0.5166], ["O", 0.743, 0.1718, 0.274], ["Mg", 0.5876, 0.4098, 0.4789], ["Mg", 0.4248, 0.9945, 0.7776], ["O", 0.6373, 0.8198, 0.2857], ["O", 0.2047, 0.9377, 0.3], ["O", 0.6247, 0.0343, 0.7951], ["Zr", 0.1924, 0.7843, 0.5733], ["O", 0.5111, 0.2059, 0.772], ["O", 0.7229, 0.0589, 0.6832], ["O", 0.1135, 0.6224, 0.7534], ["O", 0.2885, 0.914, 0.4102], ["O", 0.103, 0.4009, 0.5813], ["O", 0.931, 0.0892, 0.2497], ["O", 0.6266, 0.1522, 0.4653], ["O", 0.5716, 0.624, 0.3668], ["Zr", 0.5907, 0.6807, 0.4457], ["O", 0.4574, 0.0033, 0.2465], ["O", 0.7137, 0.607, 0.5009], ["Zr", 0.6532, 0.6657, 0.5771], ["Zr", 0.105, 0.3059, 0.6584], ["Mg", 0.3765, 0.8059, 0.3884], ["O", 0.7862, 0.5959, 0.3182], ["Zr", 0.014, 0.9689, 0.737], ["Mg", 0.1694, 0.5904, 0.3091], ["O", 0.3964, 0.1912, 0.4541], ["O", 0.7723, 0.3139, 0.5786], ["Mg", 0.2839, 0.3158, 0.2994], ["Zr", 0.5172, 0.1836, 0.3967], ["O", 0.7596, 0.4475, 0.7891], ["O", 0.596, 0.7675, 0.523], ["O", 0.799, 0.9077, 0.7485], ["Mg", 0.7673, 0.9607, 0.5418], ["Mg", 0.2978, 0.572, 0.5831], ["H", 0.7383, 0.2535, 0.2617], ["H", 0.5044, 0.4742, 0.2367], ["H", 0.8653, 0.0589, 0.2206], ["H", 0.8067, 0.396, 0.2046], ["H", 0.2938, 0.8212, 0.8547], ["H", 0.5877, 0.6787, 0.8581], ["H", 0.0046, 0.916, 0.8504], ["H", 0.704, 0.2653, 0.9298]]}, "structure_after_r2scan": {"lattice_angstrom": [[11.0, 0.0, 0.0], [-5.5, 9.526, 0.0], [0.0, 0.0, 24.902]], "sites_fractional": [["Mo", 0.1347, 0.6568, 0.0678], ["S", 0.8022, 0.3243, 0.0054], ["S", 0.8033, 0.3221, 0.1278], ["Mo", 0.3017, 0.9912, 0.068], ["S", 0.9687, 0.6578, 0.0048], ["S", 0.9671, 0.6568, 0.13], ["Mo", 0.1361, 0.1578, 0.0668], ["S", 0.8021, 0.8243, 0.0044], ["S", 0.8015, 0.8252, 0.13], ["Mo", 0.3022, 0.4913, 0.067], ["S", 0.9695, 0.157, 0.0036], ["S", 0.9701, 0.159, 0.1288], ["Mo", 0.4689, 0.8243, 0.0678], ["S", 0.137, 0.4928, 0.004], ["S", 0.1354, 0.4898, 0.1301], ["Mo", 0.4686, 0.3243, 0.0673], ["S", 0.1356, 0.9902, 0.0047], ["S", 0.1344, 0.9914, 0.1301], ["Mo", 0.6354, 0.658, 0.0672], ["S", 0.3028, 0.3247, 0.0043], ["S", 0.3019, 0.3247, 0.1298], ["Mo", 0.802, 0.9913, 0.0667], ["S", 0.4692, 0.6587, 0.0046], ["S", 0.4686, 0.657, 0.1304], ["Mo", 0.6334, 0.1556, 0.0672], ["S", 0.3017, 0.8243, 0.0054], ["S", 0.3012, 0.8235, 0.1306], ["Mo", 0.8013, 0.4913, 0.0672], ["S", 0.4669, 0.1564, 0.0048], ["S", 0.4688, 0.1585, 0.1305], ["Mo", 0.9682, 0.8244, 0.0675], ["S", 0.635, 0.4911, 0.0044], ["S", 0.635, 0.4913, 0.1301], ["Mo", 0.9712, 0.3246, 0.0661], ["S", 0.634, 0.99, 0.0044], ["S", 0.6361, 0.9909, 0.1304], ["Zr", 0.9389, 0.6401, 0.2574], ["Zr", 0.9293, 0.4624, 0.739], ["Mg", 0.1091, 0.605, 0.4706], ["Mg", 0.2583, 0.6811, 0.6944], ["O", 0.9471, 0.1151, 0.5943], ["O", 0.2636, 0.4926, 0.6736], ["O", 0.4487, 0.2514, 0.3336], ["Mg", 0.8313, 0.1077, 0.7522], ["O", 0.3842, 0.965, 0.5295], ["Zr", 0.109, 0.841, 0.3731], ["O", 0.4536, 0.4793, 0.4642], ["Mg", 0.9165, 0.1959, 0.3102], ["Mg", 0.8197, 0.9574, 0.6606], ["O", 0.0741, 0.6545, 0.6369], ["Mg", 0.2684, 1.0, 0.476], ["O", 0.0324, 0.4019, 0.4699], ["Zr", 0.9678, 0.0412, 0.4048], ["O", 0.9903, 0.8676, 0.8177], ["Mg", 0.3773, 0.3227, 0.5934], ["O", 0.8659, 0.0814, 0.4788], ["O", 0.9626, 0.8243, 0.2337], ["Zr", 0.1334, 0.4061, 0.3923], ["O", 0.5291, 0.3109, 0.5518], ["O", 0.6014, 0.5746, 0.7354], ["O", 0.877, 0.2884, 0.7859], ["O", 0.1186, 0.9043, 0.5308], ["O", 0.4803, 0.3171, 0.6657], ["O", 0.9754, 0.385, 0.3484], ["O", 0.9656, 0.9028, 0.3424], ["Mg", 0.966, 0.4834, 0.5862], ["Zr", 0.5882, 0.9701, 0.292], ["O", 0.2166, 0.6124, 0.4033], ["O", 0.7532, 0.397, 0.6863], ["O", 0.4717, 0.7643, 0.7173], ["O", 0.0183, 0.1508, 0.7199], ["O", 0.9359, 0.73, 0.7361], ["O", 0.5297, 0.8308, 0.4367], ["Mg", 0.4658, 0.8362, 0.5145], ["O", 0.8752, 0.8591, 0.5549], ["Zr", 0.9289, 0.7657, 0.4886], ["O", 0.3751, 0.7677, 0.3092], ["O", 0.1229, 0.6479, 0.2378], ["Zr", 0.0803, 0.0204, 0.5874], ["O", 0.2249, 0.9626, 0.6203], ["O", 0.082, 0.9539, 0.4377], ["O", 0.8105, 0.8223, 0.4329], ["Mg", 0.3827, 0.1185, 0.2731], ["O", 0.3517, 0.7576, 0.6186], ["Zr", 0.5771, 0.1446, 0.5436], ["O", 0.6473, 0.7403, 0.8315], ["O", 0.81, 0.046, 0.3657], ["Mg", 0.9324, 0.7096, 0.6584], ["O", 0.0439, 0.6612, 0.3301], ["Zr", 0.6018, 0.3984, 0.7323], ["Mg", 0.4626, 0.6395, 0.3057], ["O", 0.1969, 0.2124, 0.5378], ["O", 0.9722, 0.9116, 0.6579], ["O", 0.5521, 0.0312, 0.3638], ["Zr", 0.0658, 0.012, 0.2716], ["O", 0.2162, 0.0115, 0.7417], ["Mg", 0.7602, 0.2292, 0.6499], ["O", 0.2692, 0.6788, 0.5234], ["O", 0.2817, 0.8703, 0.8266], ["O", 0.2477, 0.17, 0.2459], ["O", 0.264, 0.4729, 0.3248], ["O", 0.6467, 0.7969, 0.635], ["O", 0.6233, 0.9951, 0.5694], ["O", 0.1245, 0.2416, 0.4401], ["Mg", 0.2801, 0.8322, 0.2558], ["Zr", 0.5297, 0.9188, 0.6525], ["Mg", 0.3041, 0.2903, 0.4707], ["O", 0.5354, 0.1192, 0.6337], ["O", 0.2147, 0.1904, 0.6418], ["Zr", 0.6873, 0.2361, 0.8178], ["O", 0.7916, 0.4378, 0.2364], ["Mg", 0.5949, 0.4638, 0.3373], ["Mg", 0.6604, 0.3907, 0.6142], ["O", 0.9567, 0.3521, 0.6785], ["Mg", 0.1103, 0.7875, 0.7832], ["O", 0.6699, 0.392, 0.4031], ["O", 0.0915, 0.1816, 0.3371], ["O", 0.9845, 0.6711, 0.4285], ["O", 0.6554, 0.2399, 0.8941], ["Mg", 0.7591, 0.7672, 0.3302], ["O", 0.3845, 0.9346, 0.7034], ["Zr", 0.3518, 0.0924, 0.6753], ["Mg", 0.7728, 0.7168, 0.7805], ["O", 0.4806, 0.48, 0.2727], ["Mg", 0.6035, 0.8414, 0.7774], ["O", 0.7645, 0.5933, 0.6169], ["Mg", 0.8741, 0.5148, 0.3739], ["O", 0.0093, 0.6402, 0.5328], ["Mg", 0.6866, 0.0319, 0.4253], ["Mg", 0.4843, 0.6098, 0.6824], ["O", 0.4549, 0.5274, 0.5978], ["Zr", 0.0304, 0.2538, 0.5159], ["O", 0.747, 0.1721, 0.2733], ["Mg", 0.593, 0.4118, 0.479], ["Mg", 0.4253, 0.993, 0.7777], ["O", 0.6414, 0.8233, 0.2837], ["O", 0.2094, 0.9408, 0.3002], ["O", 0.626, 0.033, 0.7958], ["Zr", 0.1972, 0.7855, 0.5731], ["O", 0.5144, 0.2048, 0.7716], ["O", 0.7259, 0.0591, 0.6841], ["O", 0.1158, 0.621, 0.7537], ["O", 0.2959, 0.9197, 0.4094], ["O", 0.1029, 0.4008, 0.5803], ["O", 0.9281, 0.079, 0.2485], ["O", 0.6297, 0.1529, 0.4652], ["O", 0.5779, 0.6296, 0.3666], ["Zr", 0.5967, 0.6839, 0.4461], ["O", 0.4589, 0.0031, 0.2449], ["O", 0.7184, 0.6094, 0.5007], ["Zr", 0.6586, 0.6684, 0.5776], ["Zr", 0.1052, 0.3025, 0.6568], ["Mg", 0.3803, 0.8068, 0.3887], ["O", 0.7906, 0.5996, 0.318], ["Zr", 0.0175, 0.9683, 0.7376], ["Mg", 0.1705, 0.5886, 0.3092], ["O", 0.4015, 0.1941, 0.4546], ["O", 0.7761, 0.3138, 0.579], ["Mg", 0.2916, 0.3169, 0.2999], ["Zr", 0.5199, 0.1835, 0.3972], ["O", 0.7622, 0.4456, 0.7895], ["O", 0.6027, 0.7704, 0.523], ["O", 0.8021, 0.9069, 0.7494], ["Mg", 0.7723, 0.9632, 0.5425], ["Mg", 0.2995, 0.571, 0.5847], ["H", 0.7426, 0.255, 0.2628], ["H", 0.5176, 0.4757, 0.2383], ["H", 0.8453, 0.0199, 0.2278], ["H", 0.8118, 0.3975, 0.2056], ["H", 0.2961, 0.8217, 0.8556], ["H", 0.5866, 0.6744, 0.8577], ["H", 0.0111, 0.9187, 0.851], ["H", 0.7068, 0.2707, 0.9273]]}, "definitions": "The barrier for holes is the channel's valence edge less the insulator's, and that for electrons is the insulator's conduction edge less the channel's. By our own rule, the glass's valence edge passes over one filled level for every 20 anions, which in oxides usually puts it 0.2 to 0.7 eV under the highest, and with nitrogen can put it further. Its conduction edge passes over up to as many empty levels that are spread over fewer than ten atoms.", "run_times": ["r²SCAN and HSE06 on the channel in our DFT code, 2 runs (3 to 12 atoms): 8 to 30 s each on 16 vCPUs (AMD EPYC, Intel Xeon).", "melt, quench and vibrations of the glass with PET-MAD, 6 runs (113 atoms): 1,947 to 2,046 s each on 4 vCPUs (AMD EPYC).", "r²SCAN relaxation of the glass in our DFT code, 6 runs (113 atoms): 136 to 338 s each on 16 vCPUs (AMD EPYC, Intel Xeon).", "levels of the glass in our DFT code, once with HSE06 and twice with dielectric-dependent PBE0, 6 runs (113 atoms): 216 to 600 s each on 16 vCPUs (AMD EPYC, Intel Xeon).", "melt and quench of the film with PET-MAD, 16 runs (137 atoms): 1,889 to 3,010 s each on 4 vCPUs (AMD EPYC).", "relaxation of the sheet on the film with PET-MAD and D3, 16 runs (173 atoms): 485 to 681 s each on 4 vCPUs (AMD EPYC).", "r²SCAN+rVV10 relaxation of the stack in our DFT code, 16 runs (173 atoms): 61 to 144 s each on 16 vCPUs (AMD EPYC, Intel Xeon)."]}